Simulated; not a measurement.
{"formula": "ZrTaCo", "space_group": "Fddd", "property": "relaxed structure and formation energy", "method": {"name": "r²SCAN", "program": "dft", "known_error": "On alloys and other crystals with few anions or none in our tests, it missed measured formation enthalpies by 0.05 eV per atom and volumes by 1.5% on average. Its competing phases and elements may have used any of our builds. Put on one zero, their energies agreed within 0.13 meV per atom in nine of ten, but about one magnetic run in fifty ended in another state."}, "notes": ["A learned potential took the relaxation's first steps, and DFT finished it. No distortion of lower symmetry was looked for, except any that an order of spins or orbitals brings, so the crystal may be unstable against one.", "The values with spin–orbit coupling rest on a further run, with no atom moved. All the others leave it out.", "The hull is built from a list of measured and predicted phases of these elements, in the same method. Most of those were relaxed by a learned potential and then loosely by DFT, which in a few left the potential's cell as it was.", "In our tests the cohesive energies of 22 transition metals missed by 0.4 eV per atom on average, and a compound carries its elements' errors in proportion.", "The states at the Fermi level are averaged over about 0.1 eV.", "The formation energy is relative to ω-Zr (lower in r²SCAN than its usual form), bcc Ta and ferromagnetic fcc Co (lower in r²SCAN than its usual form).", "r²SCAN puts the magnetic metals Cr, Fe and Co too low in energy beside many of their compounds, so one that has been made can seem unstable, most of all where that element is among its competing phases. In our tests, the formation energies of CoSb, Co₂P, Zr₂Co, HfCo₂, FeGe, FeSi and Cr₃Si lay about 0.1 to 0.2 eV per atom above measured ones, but those of Pt's alloys with Cr or Fe (CrPt₃, FePt, FePt₃ and Fe₃Pt) lay about as far below."], "values": {"formation_energy_eV_per_atom": -0.129, "energy_above_hull_meV_per_atom": 86, "cohesive_energy_eV_per_atom": 6.25, "band_gap_eV": 0.0, "states_at_fermi_level_per_eV_per_atom": 0.75, "unenhanced_sommerfeld_coefficient_mJ_per_K2_per_mol_of_atoms": 1.78, "density_g_per_cm3": 11.07, "volume_Å3_per_atom": 16.56, "magnetic_order": "none", "formation_energy_with_spin_orbit_eV_per_atom": -0.137, "band_gap_with_spin_orbit_eV": 0.0, "states_at_fermi_level_with_spin_orbit_per_eV_per_atom": 0.76, "dimensions_of_bonding": 3, "is_polar": false, "nearest_neighbours_Å": {"Co–Co": 2.58, "Ta–Co": 2.6, "Zr–Co": 2.67}, "neighbours": {"Zr": "4 Co (2 at 2.67 and 2 at 2.69 Å), 3 Zr (1 at 2.87 and 2 at 2.96 Å) and 8 Ta (2 at 3.24, 2 at 3.28 and 4 at 3.31 Å)", "Ta": "4 Co (2 at 2.60 and 2 at 2.64 Å), 3 Ta (2 at 2.96 and 1 at 3.02 Å) and 8 Zr (2 at 3.24, 2 at 3.28 and 4 at 3.31 Å)", "Co": "2 Co at 2.58 Å, 4 Ta (2 at 2.60 and 2 at 2.64 Å) and 4 Zr (2 at 2.67 and 2 at 2.69 Å)"}, "lowest_mixture_of_other_formulas": [{"formula": "ZrCo", "space_group": "Pm-3m", "share_of_atoms": 0.667, "formation_energy_eV_per_atom": -0.318, "structure_is_from": "the Materials Project"}, {"formula": "Ta", "space_group": "P-42_1m", "share_of_atoms": 0.333, "formation_energy_eV_per_atom": -0.01, "lies_below_the_elements_reference": true, "structure_is_from": "the Materials Project"}], "energy_above_that_mixture_meV_per_atom": 86}, "structure": {"origin_choice": 2, "cell": {"a": 5.158, "b": 8.931, "c": 17.251}, "sites": [["Zr", "16g", 0.125, 0.125, 0.0419], ["Ta", "16f", 0.125, 0.4559, 0.125], ["Co", "16g", 0.125, 0.125, 0.5021]], "relaxed_in": "r²SCAN", "before_relaxation": {"source": "a calculated one from the Alexandria database", "space_group": "Fddd", "origin_choice": 2, "cell": {"a": 5.146, "b": 8.94, "c": 17.551}, "sites": [["Zr", "16g", 0.125, 0.125, 0.043], ["Ta", "16f", 0.125, 0.4558, 0.125], ["Co", "16g", 0.125, 0.125, 0.5019]]}}, "notes_on_the_results": {"notes": ["Another structure of this formula, one from OQMD in space group Fmmm, lies 14 meV per atom below the crystal. That structure has a formation energy of −0.143 eV per atom and 16.5 Å³ per atom, and is listed with 6 atoms in its primitive cell. On its own mesh of k-points, that structure's gap is zero in r²SCAN.", "No lower state came from starting with parallel or opposed spins."]}, "run_times": {"relaxation_and_ground_state": ["The learned potential PET-OMat, first guess at the structure, which DFT may not use (12 atoms): 16 s on 4 vCPUs (AMD EPYC).", "r²SCAN single point, 9 runs (12 atoms): from 23 s (189 k-points, light settings) to 84 s (189 k-points, spin-polarised, light settings) on 4 vCPUs (Intel Xeon), summing to 8.7 min.", "r²SCAN single point, 3 runs (spin-polarised, light settings): from 9 s (12 atoms, 189 k-points) to 52 s (24 atoms, 80 k-points) on 16 vCPUs, summing to 97 s.", "r²SCAN relaxation (12 atoms, 245 k-points, 5 steps): 10 s on 16 vCPUs (AMD EPYC).", "r²SCAN single point with band energies (12 atoms, 256 k-points, bands at 188 k-points): 12 s on 16 vCPUs (AMD EPYC).", "r²SCAN single point with density of states (12 atoms, 96 k-points, 768-point k-mesh for the density of states): 21 s on 16 vCPUs (Intel Xeon).", "r²SCAN+SOC single point with density of states (12 atoms, 96 k-points, 768-point k-mesh for the density of states): 27 s on 16 vCPUs (AMD EPYC).", "Together these used 80 vCPU-minutes."]}}